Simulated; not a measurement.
{"formula": "Pd5Se4", "space_group": "P2_1/c", "property": "plasma frequency and Fermi velocity", "method": {"name": "r²SCAN", "program": "The DFT code and BoltzTraP2 26.3.1", "known_error": "In our tests on 28 metals, its plasma frequencies missed the measured ones by 13% in the median and were mostly too high, most of all in the magnets Fe and FeSn, at 1.7 and 2.6 times the measured."}, "notes": ["BoltzTraP2 interpolated the bands from 3486 irreducible k-points. The sums over the Fermi surface are at 300 K, without spin–orbit coupling. The plasma frequency is Drude's, unscreened. All electrons are taken to have one mean free path λ, which isn't calculated. Correlations that make electrons heavier are left out."], "values": {"plasma_frequency_eV": 2.73, "rms_fermi_velocity_1e5_m_per_s": 3.69, "resistivity_times_mean_free_path_1e-16_ohm_m2": 25.9, "lowest_plasma_frequency_eV": 2.49, "highest_plasma_frequency_eV": 2.91, "resistivity_times_mean_free_path_along_best_axis_1e-16_ohm_m2": 23.1, "resistivity_times_mean_free_path_along_worst_axis_1e-16_ohm_m2": 30.2}, "structure": {"cell": {"a": 6.683, "b": 4.633, "c": 11.202, "beta": 102.48}, "sites": [["Pd", "2a", 0, 0, 0], ["Pd", "4e", 0.2246, 0.1618, 0.676], ["Pd", "4e", 0.3293, 0.6706, 0.0034], ["Se", "4e", 0.0865, 0.1355, 0.3641], ["Se", "4e", 0.4865, 0.5458, 0.3561]], "relaxed_in": "r²SCAN", "starting_structure": "a calculated one from the Open Quantum Materials Database"}, "ground_state": {"method": "r²SCAN", "program": "dft", "energy_above_hull_meV_per_atom": 31, "magnetic_order": "none"}, "notes_on_the_results": {"notes": ["The plasma frequency is 2.91 eV at 2° from a, 2.78 along b and 2.49 at 2° from the normal to the ab plane, with a root mean square of 2.73. On their own k-mesh, these sums have 0.39 states per eV and atom at the Fermi level.", "The resistivity times λ is 23.1 × 10⁻¹⁶ Ω m² at 5° from the normal to the bc plane, 25.5 along b and 30.2 at 5° from c, with a harmonic mean of 25.9."]}, "run_times": {"this_property": ["r²SCAN single point with band energies, 14 runs (18 atoms, 144 k-points): from 28 s (bands at 75 k-points) to 78 s (bands at 697 k-points) on 16 vCPUs (AMD EPYC), summing to 13 min.", "BoltzTraP2, band interpolation and Boltzmann transport, 4 runs (18 atoms): from 5 s (6 bands, 75 irreducible k-points) to 12 s (7 bands, 1,268 irreducible k-points) on 4 vCPUs (AMD EPYC), summing to 27 s.", "BoltzTraP2, band interpolation and Boltzmann transport (18 atoms, 7 bands, 3,486 irreducible k-points): 20 s on 32 vCPUs (AMD EPYC).", "Together these used 3.7 vCPU-hours."]}}